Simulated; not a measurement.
{"series": "The resistance of grain boundaries in Ir (fcc): symmetric tilt about [001]", "what_changes": "the tilt angle, which is 0° on (100). A member keeps its usual name, which may be another description of the same boundary.", "about": "These values are gathered from the members' own records, and the series may have further members that aren't given here. A pair of members is compared in the methods that have both. The methods disagree on it if two put it in opposite orders, each by more than any stated margin, and it's otherwise too close to tell if one is within that margin. Signs are counted likewise. A percentage is null where the mean size is within the margin. Agreement between methods doesn't show that they're right.", "quantities": [{"quantity": "the specific resistance at 300 K, in fΩ m²", "methods_and_checks": ["Landauer transmission from plane-wave DFT, in r²SCAN, PBEsol, LAK (the meta-GGA of Lebeda, Aschebrock and Kümmel) and PBEsol+SOC (with spin–orbit coupling), across one flat, ordered boundary that r²SCAN relaxed from potentials' proposals. The resistance leaves out the perfect crystals' ballistic one. This method missed its lab check. As a share of what measured polycrystals show for each boundary crossed, which is itself uncertain by up to twofold, the median resistance of clean coincidence boundaries was about 90% in Al, 20% in Cu and 20% in Ni. Against less certain measurements it was about 50% in Au and 80% in Mo. Aluminium's coherent twin resisted 9 times as much as in its one measurement, in each of two programs. Earlier studies by this method missed too, as real boundaries in bulk metals resisted more than the calculated ones."], "members": [{"member": "Σ41 (910)[001] symmetric tilt boundary, at 12.7°", "note": "In the transmission's longer slab r²SCAN leaves a force of 0.13 eV/Å on a relaxed atom.", "r²SCAN": 0.383, "PBEsol": 0.378, "LAK": 0.401, "PBEsol+SOC": 0.408}, {"member": "Σ65 (810)[001] symmetric tilt boundary, at 14.2°", "note": "In the transmission's longer slab r²SCAN leaves a force of 0.14 eV/Å on a relaxed atom.", "r²SCAN": 0.415, "PBEsol": 0.409, "LAK": 0.433, "PBEsol+SOC": 0.443}, {"member": "Σ25 (710)[001] symmetric tilt boundary, at 16.3°", "note": "In the transmission's longer slab r²SCAN leaves a force of 0.12 eV/Å on a relaxed atom.", "r²SCAN": 0.433, "PBEsol": 0.428, "LAK": 0.451, "PBEsol+SOC": 0.461}, {"member": "Σ37 (610)[001] symmetric tilt boundary, at 18.9°", "note": "In PBEsol+SOC: the program didn't reach its target for the k-points. In the transmission's longer slab r²SCAN leaves a force of 0.13 eV/Å on a relaxed atom.", "r²SCAN": 0.482, "PBEsol": 0.475, "LAK": 0.505, "PBEsol+SOC": 0.51}, {"member": "Σ13 (510)[001] symmetric tilt boundary, at 22.6°", "note": "In the transmission's longer slab r²SCAN leaves a force of 0.12 eV/Å on a relaxed atom.", "r²SCAN": 0.552, "PBEsol": 0.542, "LAK": 0.581, "PBEsol+SOC": 0.581}, {"member": "Σ17 (410)[001] symmetric tilt boundary, at 28.1°", "note": "In the transmission's longer slab r²SCAN leaves a force of 0.15 eV/Å on a relaxed atom.", "r²SCAN": 0.623, "PBEsol": 0.611, "LAK": 0.655, "PBEsol+SOC": 0.659}, {"member": "Σ53 (720)[001] symmetric tilt boundary, at 31.9°", "note": "In the transmission's longer slab r²SCAN leaves a force of 0.19 eV/Å on a relaxed atom.", "r²SCAN": 0.808, "PBEsol": 0.801, "LAK": 0.844, "PBEsol+SOC": 0.831}, {"member": "Σ5 (310)[001] symmetric tilt boundary, at 36.9°", "note": "In the transmission's longer slab r²SCAN leaves a force of 0.10 eV/Å on a relaxed atom.", "r²SCAN": 0.792, "PBEsol": 0.787, "LAK": 0.822, "PBEsol+SOC": 0.828}, {"member": "Σ73 (830)[001] symmetric tilt boundary, at 41.1°", "note": "In the transmission's longer slab r²SCAN leaves a force of 0.11 eV/Å on a relaxed atom.", "r²SCAN": 0.751, "PBEsol": 0.742, "LAK": 0.783, "PBEsol+SOC": 0.77}, {"member": "Σ29 (520)[001] symmetric tilt boundary, at 43.6°", "note": "In the transmission's longer slab r²SCAN leaves a force of 0.11 eV/Å on a relaxed atom.", "r²SCAN": 0.713, "PBEsol": 0.706, "LAK": 0.747, "PBEsol+SOC": 0.742}, {"member": "Σ29 (730)[001] symmetric tilt boundary, at 46.4°", "note": "In the transmission's longer slab r²SCAN leaves a force of 0.11 eV/Å on a relaxed atom.", "r²SCAN": 0.681, "PBEsol": 0.672, "LAK": 0.716, "PBEsol+SOC": 0.714}, {"member": "Σ5 (210)[001] symmetric tilt boundary, at 53.1°", "note": "In the transmission's longer slab r²SCAN leaves a force of 0.10 eV/Å on a relaxed atom.", "r²SCAN": 0.458, "PBEsol": 0.45, "LAK": 0.487, "PBEsol+SOC": 0.498}, {"member": "Σ65 (740)[001] symmetric tilt boundary, at 59.5°", "note": "In the transmission's longer slab r²SCAN leaves a force of 0.12 eV/Å on a relaxed atom.", "r²SCAN": 0.545, "PBEsol": 0.538, "LAK": 0.57, "PBEsol+SOC": 0.571}, {"member": "Σ17 (530)[001] symmetric tilt boundary, at 61.9°", "note": "In the transmission's longer slab r²SCAN leaves a force of 0.11 eV/Å on a relaxed atom.", "r²SCAN": 0.522, "PBEsol": 0.516, "LAK": 0.546, "PBEsol+SOC": 0.551}, {"member": "Σ89 (850)[001] symmetric tilt boundary, at 64.0°", "note": "In the transmission's longer slab r²SCAN leaves a force of 0.11 eV/Å on a relaxed atom.", "r²SCAN": 0.507, "PBEsol": 0.5, "LAK": 0.531, "PBEsol+SOC": 0.536}, {"member": "Σ13 (320)[001] symmetric tilt boundary, at 67.4°", "r²SCAN": 0.336, "PBEsol": 0.339, "LAK": 0.349, "PBEsol+SOC": 0.393}, {"member": "Σ25 (430)[001] symmetric tilt boundary, at 73.7°", "note": "In the transmission's longer slab r²SCAN leaves a force of 0.13 eV/Å on a relaxed atom.", "r²SCAN": 0.408, "PBEsol": 0.403, "LAK": 0.423, "PBEsol+SOC": 0.433}, {"member": "Σ41 (540)[001] symmetric tilt boundary, at 77.3°", "note": "In the transmission's longer slab r²SCAN leaves a force of 0.13 eV/Å on a relaxed atom.", "r²SCAN": 0.311, "PBEsol": 0.307, "LAK": 0.322, "PBEsol+SOC": 0.339}, {"member": "Σ61 (650)[001] symmetric tilt boundary, at 79.6°", "note": "In the transmission's longer slab r²SCAN leaves a force of 0.14 eV/Å on a relaxed atom.", "r²SCAN": 0.247, "PBEsol": 0.245, "LAK": 0.255, "PBEsol+SOC": 0.271}, {"member": "Σ85 (760)[001] symmetric tilt boundary, at 81.2°", "note": "Few or none of the search's random starts led straight to this form, so a lower one may well exist. An atom moved by 0.7 Å in the last relaxation, so this form differs from the bicrystal's. In the transmission's longer slab r²SCAN leaves a force of 0.15 eV/Å on a relaxed atom.", "r²SCAN": 0.166, "PBEsol": 0.164, "LAK": 0.171, "PBEsol+SOC": 0.182}], "agreement": {"margin": 0.02, "all methods": {"on_each_member's_sign": {"agree": 20, "disagree": 0}, "on_each_pair's_order": {"agree": 182, "disagree": 0, "too_close_to_tell": 8}}, "PBEsol against r²SCAN": {"on_each_member's_sign": {"agree": 20, "disagree": 0}, "on_each_pair's_order": {"agree": 185, "disagree": 0, "too_close_to_tell": 5}, "mean_difference": -0.006, "mean_absolute_difference_as_percent_of_the_mean_size": 1.2, "mean_absolute_difference_in_changes_between_members_as_percent_of_their_mean_size": 1.7}, "LAK against r²SCAN": {"on_each_member's_sign": {"agree": 20, "disagree": 0}, "on_each_pair's_order": {"agree": 184, "disagree": 0, "too_close_to_tell": 6}, "mean_difference": 0.0229, "mean_absolute_difference_as_percent_of_the_mean_size": 4.5, "mean_absolute_difference_in_changes_between_members_as_percent_of_their_mean_size": 5.2}, "PBEsol+SOC against r²SCAN": {"on_each_member's_sign": {"agree": 20, "disagree": 0}, "on_each_pair's_order": {"agree": 182, "disagree": 0, "too_close_to_tell": 8}, "mean_difference": 0.0294, "mean_absolute_difference_as_percent_of_the_mean_size": 5.8, "mean_absolute_difference_in_changes_between_members_as_percent_of_their_mean_size": 4.1}}}]}